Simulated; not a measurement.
{"formula": "CaMgSi", "space_group": "Pnma", "property": "relaxed structure and ground state", "method": {"name": "HSEsol", "program": "dft", "in_general": "The crystal is relaxed with density functional theory in a plane-wave PAW code, using HSEsol, a hybrid of PBEsol with a quarter of exact exchange at short range, with spin. DFT starts from a learned potential's guess (PET-MAD or PET-OMat) where that lies near the starting structure, and from the starting structure too where the guess goes far. A few collinear magnetic orders are tried wherever a moment survives, and the relaxation keeps the starting symmetry unless such an order lowers it. All this is at 0 K, for perfectly ordered crystals, without zero-point energy, spin–orbit coupling, a Hubbard U or long-range dispersion forces. Here r²SCAN relaxes each crystal first and searches its magnetic orders. HSEsol then relaxes it again on a coarser k-mesh, and its energy is corrected to the usual mesh by the change that r²SCAN shows between the two. In HSE06, where we tested it, that leaves an error of about 2 meV per atom in an insulator, and up to 20 in a metal. Where both functionals give a crystal no moments and a gap of over 0.15 eV, and r²SCAN shows that the coarser mesh displaces its structure, that is corrected in the same way.", "caveats": ["HSEsol keeps HSE06's screening length, which HSE06's authors chose partly by its agreement with 13 solids' measured band gaps, and this crystal may have been among them."]}, "structure": {"cell": {"a": 7.415, "b": 4.401, "c": 8.227}, "sites": [["Ca", "4c", 0.019, 0.25, 0.1811], ["Mg", "4c", 0.1442, 0.25, 0.564], ["Si", "4c", 0.2706, 0.25, 0.8851]], "relaxed_in": "HSEsol", "starting_structure": "a measured one from the Crystallography Open Database", "before_relaxation": {"space_group": "Pnma", "cell": {"a": 7.475, "b": 4.427, "c": 8.315}, "sites": [["Ca", "4c", 0.0194, 0.25, 0.1808], ["Mg", "4c", 0.1442, 0.25, 0.5638], ["Si", "4c", 0.2707, 0.25, 0.8856]]}}, "values": {"volume_Å3_per_atom": 22.38, "density_g_per_cm3": 2.29, "formation_energy_eV_per_atom": -0.485, "band_gap_eV": 0.23, "least_direct_gap_eV": 0.25, "magnetic_order": "none"}, "measured": ["Measured at an unlisted temperature: a = 7.475 Å, b = 4.427 Å and c = 8.315 Å (Whalen et al., Chemistry of Materials, 2010; COD 4000954). The relaxed volume is 2.4% smaller. In the measured cell, the relaxed fractional coordinates put every atom within 0.01 Å of its measured place."], "notes_on_the_results": {"notes": ["Relaxed CaMgSi: space group Pnma, 12 atoms in the primitive cell, 22.38 Å³ per atom, 2.29 g/cm³", "Neighbours: Ca has 5 Si (1 at 3.07, 2 at 3.12 and 2 at 3.18 Å), 6 Mg at 3.27 to 3.46 Å and 2 Ca at 3.72 Å. Mg has 4 Si (2 at 2.72 and 2 at 2.80 Å), 2 Mg at 3.24 Å and 6 Ca at 3.27 to 3.46 Å. Si has 4 Mg (2 at 2.72 and 2 at 2.80 Å) and 5 Ca (1 at 3.07, 2 at 3.12 and 2 at 3.18 Å).", "Formation energy: −0.485 eV per atom, from fcc Ca (space group Fm-3m), hcp Mg (space group P6_3/mmc) and Si (space group Fd-3m).", "Magnetism: no moments.", "r²SCAN had relaxed the crystal to 22.80 Å³ per atom.", "Band gap (HSEsol): 0.23 eV, indirect, from Γ to the zone-boundary point k = (0, 0.5, 0.5). The least direct gap is 0.25 eV, at Γ. On this structure r²SCAN's gap is 0.13 eV, and its least direct gap is 0.14 eV. Here k is in the reciprocal axes of the conventional cell."]}, "run_times": {"this_calculation": ["r²SCAN single point, 6 runs (12 atoms): from 6 s (54 k-points, light settings) to 24 s (192 k-points) on 4 vCPUs, summing to 70 s.", "r²SCAN relaxation (12 atoms, 72 k-points, 5 steps): 7 s on 16 vCPUs (AMD EPYC).", "HSEsol relaxation (12 atoms, 45 k-points, 4 steps): 2.2 min on 16 vCPUs (Intel Xeon).", "r²SCAN single point with band energies (12 atoms, 90 k-points, bands at 120 k-points): 8 s on 16 vCPUs (AMD EPYC).", "r²SCAN single point with band energies, 2 runs (12 atoms, 90 k-points): 14 s (bands at 4 k-points) and 22 s (bands at 32 k-points) on 4 vCPUs (Intel Xeon).", "HSEsol single point with band energies, 3 runs (12 atoms, 72 k-points): from 70 s (bands at 2 k-points) to 2.1 min (bands at 4 k-points) on 16 vCPUs (AMD EPYC), summing to 4.9 min.", "Together these used 2.1 vCPU-hours."]}}